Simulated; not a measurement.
{"formula": "Y3HfRh4", "space_group": "P4/mmm", "property": "surface energy and work function", "of": {"face": "(0 0 1)", "termination": "half a plane of Y, with Rh at 1.78 Å beneath it as cut"}, "method": {"name": "r²SCAN on a slab", "program": "dft", "known_error": "In our r²SCAN tests, work functions were 0.2 eV too low on average and up to 0.7 (37 faces of 16 crystals), and five elements' mean surface energies within 21% of measurement; compounds' are untested."}, "notes": ["The surface stress is rough: in our test on one face of a metal, it went from 0.8 to 1.9 N/m with the mesh and the thickness.", "The cut leaves half of one plane on each side, and a face that ends in a whole plane can have very different values.", "The slab is bare and stoichiometric. A learned potential (PET-OMat) chose its cut and starting positions, from which r²SCAN relaxed it. A reconstruction may have been missed, and no other thickness was tried.", "The values leave out spin–orbit coupling."], "values": {"surface_energy_J_per_m2": 1.69, "work_function_eV": 2.2, "tensile_surface_stress_averaged_over_directions_N_per_m": 3.2, "outer_atoms_move_out_from_slab_middle_A": {"Y": -0.3}}, "structure": {"cell": {"a": 3.339, "c": 13.823}, "sites": [["Y", "1a", 0, 0, 0], ["Y", "2g", 0, 0, 0.2532], ["Hf", "1b", 0, 0, 0.5], ["Rh", "2h", 0.5, 0.5, 0.1285], ["Rh", "2h", 0.5, 0.5, 0.3915]], "relaxed_in": "r²SCAN", "starting_structure": "a calculated one from the Alexandria database", "slab": {"atoms": 16, "thickness_A": 13.8, "surface_cell": {"a": 4.72, "b": 4.72, "gamma": 90.0}}}, "ground_state": {"method": "r²SCAN", "program": "dft", "energy_above_hull_meV_per_atom": 6, "magnetic_order": "none"}, "notes_on_the_results": {"notes": ["The cut breaks 35.9 Y–Rh (2.95 Å) and 26.9 Y–Y (3.34 to 3.50 Å) bonds per nm², for the two new faces together.", "Another cut of this face gives 1.79 J/m², as the mean of its two sides.", "Another cut of this face gives 1.68 J/m², as the mean of its two sides."]}, "run_times": {"this_property": ["The learned potential PET-OMat, first guess at the structure, which DFT may not use (8 atoms): 9 s on 4 vCPUs (AMD EPYC).", "The learned potential PET-OMat, screening and relaxations of candidate slabs, 3 runs (at most 112 atoms): from 22 s (1 face) to 3.8 min (15 faces) on 16 vCPUs (AMD EPYC), summing to 4.7 min.", "r²SCAN relaxation in a fixed cell, 5 runs (cell with vacuum): from 11 s (16 atoms, 64 k-points, 4 steps) to 34 s (32 atoms, 33 k-points, 4 steps) on 16 vCPUs (AMD EPYC), summing to 1.7 min.", "r²SCAN relaxation in a fixed cell (8 atoms, 121 k-points, cell with vacuum, 5 steps): 51 s on 4 vCPUs (Intel Xeon).", "r²SCAN single point, 6 runs: from 12 s (16 atoms, 144 k-points, cell with vacuum) to 87 s (40 atoms, 48 k-points, cell with vacuum) on 16 vCPUs, summing to 3.7 min.", "r²SCAN single point, 4 runs (8 atoms): from 58 s (1,445 k-points) to 3.1 min (1,344 k-points) on 4 vCPUs (Intel Xeon), summing to 7.1 min.", "Together these used 3.2 vCPU-hours.", "These runs were for 6 cuts of its faces together."]}}